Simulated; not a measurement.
{"formula": "Mn3Ge", "space_group": "Pm-3m", "property": "dilute substitutional solute", "of": {"solute": "B", "on_the_site_of": "Ge"}, "method": {"name": "r²SCAN supercell, relaxed in a fixed cell and corrected for its strain", "program": "dft", "known_error": "In pure non-magnetic metals, plain r²SCAN missed 22 measured heats of solution by 0.13 eV on average and up to 0.5, 32 changes of volume by 0.6 Å³ and up to 3.8, with transition metals' the worst, and 18 bindings with a vacancy by 0.07 eV and up to 0.2, and all three heats at saturation were 0.3 to 0.7 eV too high; no compound was checked; no magnet was checked in this functional."}, "notes": ["One atom of B took the place of one of Ge in an antiferromagnetic supercell of 64 atoms that repeats every 10.7 Å, and the atoms were relaxed in the fixed cell.", "The remaining notes are on the crystal's structure and ground state.", "A real form can lie above another if it is made at high pressure or temperature. DFT can also misrank two forms, as r²SCAN puts rutile above anatase, and hcp Co above bcc.", "A non-collinear magnetic order, of which none was calculated, may be lower.", "r²SCAN can give a metal moments that are too large, or that the real one lacks, and can choose the wrong order.", "r²SCAN's large moments on Mn made several metals' volumes over 5% too large in our tests."], "caution": "The crystal's structure or ground state is in some doubt; see the notes after the results.", "structure": {"cell": {"a": 3.809}, "sites": [["Mn", "3c", 0, 0.5, 0.5], ["Ge", "1a", 0, 0, 0]], "relaxed_in": "r²SCAN", "starting_structure": "a calculated one from the Materials Project"}, "values": {"replaces": "Ge", "heat_of_solution_from_its_element_eV": 1.35, "chemical_potential_of_the_replaced_atom_for_that_heat_from_its_element_eV": -0.48, "heat_of_solution_at_saturation_eV": 2.24, "change_of_volume_Å3_per_solute_atom": -10.5, "solute_moment_μB": 0.1}, "ground_state": {"method": "r²SCAN", "program": "dft", "energy_above_hull_meV_per_atom": 21, "magnetic_order": "antiferromagnetic"}, "notes_on_the_results": {"notes": ["Its heat of solution on Ge is 1.35 eV, counted from α-rhombohedral B (space group R-3m). By these energies the host lies above a mixture of other phases, and so can't grow in equilibrium. The conditions that those would set stand in for its growth, with a chemical potential, counted from the element at 0 K, of −0.48 eV for Ge. At saturation the heat on Ge is 2.24 eV, with chemical potentials, counted from the elements at 0 K, of −0.89 eV for B and −0.48 eV for Ge, in equilibrium with solid Mn₄Ge from our own calculations, solid Mn₅Ge₂ from the Materials Project and solid MnB from the Materials Project. That heat depends on how stable solid Mn₄Ge really is, for which only a predicted structure was used. The higher the heat at saturation, the less dissolves there. The other elements' sites weren't calculated, and may be cheaper. The host lies 21 meV per atom above its competing phases of other formulas, and is taken as level with them for the chemical potentials, which is a convention: setting them by the host and some of those phases could move a heat by many times that much.", "Relaxing moves the nearest atoms: 12 Mn by 0.07 Å inwards on average. The B ends 0.26 Å off the site, and as nearest neighbours has 12 Mn at 2.36 to 2.86 Å. By the cell's stress and the host's bulk modulus, each atom of B would shrink the crystal by 10.5 Å³, or 76% of a mean atom's volume. For the fixed cell's strain, 0.02 eV has been taken off its energy there. For a large misfit, larger cells changed the heats by up to 0.2 eV in our three tests, and may change them by more. The B has a moment of 0.15 μB. A real solute's may fluctuate or be screened, which this calculation can't show, and its size and heat depend on it. The cell has a net moment of 0.42 μB, along the solute's.", "No site between the atoms was calculated, and B usually prefers one in a metal. The cell was relaxed again after the B had been pushed 0.3 Å off its place, so that no symmetry could hold it. That gained no more than 0.02 eV. A lower form may still have been missed. Zero-point motion and the entropy of vibrations are left out.", "The remaining notes are on the crystal's structure and ground state.", "Another structure of this formula, one from our own calculations in space group I4/mmm, lies 15 meV per atom below the crystal.", "In its magnetic order, a distortion strains the crystal by up to 1.4% and shifts atoms by up to 0.07 Å, which is averaged out in the structure that is given."]}, "run_times": {"this_property": ["Choice of a supercell: 3 s on 16 vCPUs (AMD EPYC).", "r²SCAN single point, 4 runs (spin-polarised): from 14 s (8 atoms, 1,536 k-points) to 4.3 min (64 atoms, 192 k-points) on 16 vCPUs (AMD EPYC), summing to 5.1 min.", "r²SCAN relaxation in a fixed cell, 3 runs (64 atoms, 16 k-points, spin-polarised): from 70 s (5 steps) to 4.0 min (6 steps) on 16 vCPUs (AMD EPYC), summing to 7.2 min.", "Together these used 3.3 vCPU-hours.", "Its runs, timed or not, include those on the perfect crystal, but not any shared ones behind its elements' energies and its competing phases."]}}